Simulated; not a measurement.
{"formula": "HfCo4Rh", "space_group": "F-43m", "property": "electric field gradients and quadrupole couplings", "method": {"name": "r²SCAN", "program": "dft", "known_error": "In our tests on 74 crystals, none a known magnet or with a U, 83 quadrupole couplings lay typically 10% from the measured ones, but small ones can be far off, and in four salts with nearly degenerate d orbitals Fe's Mössbauer splittings were mostly 1.6 to 3 times too large."}, "notes": ["The gradients are for atoms at rest. Vzz is the tensor's principal value of largest size. A coupling is the size of eQVzz/h, for the isotope's tabulated quadrupole moment Q (Stone, IAEA, INDC(NDS)-0833, 2021).", "Spin–orbit coupling is left out, which can move the gradients at and beside Hf. In our tests it moved some heavy elements' by next to nothing, and Bi's in Bi₂Se₃ by over half.", "The gradients are those of the magnetic state, whose order, uneven filling of the orbitals or slight distortion can give a site a gradient or an asymmetry that the structure's symmetry forbids. Where it makes a site's atoms differ, the largest is given. An NQR line leaves out the hyperfine field of that order, which would split it.", "The remaining notes are on the crystal's structure and ground state.", "r²SCAN puts the magnetic metals Cr, Fe and Co too low in energy beside many of their compounds, so one that has been made can seem unstable, most of all where that element is among its competing phases.", "The magnetic orders were compared without spin–orbit coupling, which is strong on Rh, and can change which is lowest.", "r²SCAN can give a metal moments that are too large, or that the real one lacks, and can choose the wrong order."], "values": {"sites": {"Hf": {"Vzz_1e21_V_per_m2": 0.0}, "Co": {"Vzz_1e21_V_per_m2": -3.99, "asymmetry": 0.0, "Vzz_axis": "along ⟨111⟩", "isotope": "59Co", "quadrupole_coupling_size_MHz": 40.5, "highest_NQR_line_MHz": 8.68}, "Rh": {"Vzz_1e21_V_per_m2": 0.0}}}, "structure": {"cell": {"a": 6.742}, "sites": [["Hf", "4a", 0, 0, 0], ["Co", "16e", 0.6253, 0.6253, 0.6253], ["Rh", "4c", 0.25, 0.25, 0.25]], "relaxed_in": "r²SCAN", "starting_structure": "a calculated one from the Alexandria database"}, "ground_state": {"method": "r²SCAN", "program": "dft", "energy_above_hull_meV_per_atom": 53, "magnetic_order": "ferromagnetic"}, "notes_on_the_results": {"notes": ["Among the atoms of Co, Vzz lies along 4 different directions.", "By Löwdin's projections, Co's d orbitals hold 7.73 electrons, and dxy + dx²−y² − (dxz + dyz)/2 − dz² is 0.00, with z along the axis of Vzz. These counts move charge from anions to cations, so they compare only between sites with like neighbours, and to about 0.03 electron. A positive imbalance makes Vzz more positive, but uneven p orbitals, which aren't counted, often outweigh it."]}, "run_times": {"this_property": ["r²SCAN single point with electric field gradients, 2 runs (6 atoms, spin-polarised): 91 s (14×14×14 k-mesh) and 1.7 min (17×17×17 k-mesh) on 4 vCPUs (AMD EPYC).", "r²SCAN single point (6 atoms, 11×11×11 k-mesh, spin-polarised): 50 s on 4 vCPUs (AMD EPYC).", "Together these used 16 vCPU-minutes."]}}